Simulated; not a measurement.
{"formula": "Y8ZnTe4S3", "space_group": "R-3m", "property": "plasma frequency and Fermi velocity", "method": {"name": "r²SCAN+rVV10", "program": "The DFT code and BoltzTraP2 26.3.1", "known_error": "In our tests on 28 metals, its plasma frequencies missed the measured ones by 13% in the median and were mostly too high, most of all in the magnets Fe and FeSn, at 1.7 and 2.6 times the measured."}, "notes": ["BoltzTraP2 interpolated the bands from 146 irreducible k-points. The sums over the Fermi surface are at 300 K, without spin–orbit coupling. The plasma frequency is Drude's, unscreened. All electrons are taken to have one mean free path λ, which isn't calculated. Correlations that make electrons heavier are left out."], "structure": {"cell": {"a": 8.197, "c": 20.909}, "sites": [["Y", "6c", 0, 0, 0.2643], ["Y", "18h", 0.1671, 0.8329, 0.5952], ["Zn", "3a", 0, 0, 0], ["Te", "3b", 0, 0, 0.5], ["Te", "9d", 0.5, 0, 0.5], ["S", "9e", 0.5, 0, 0]], "relaxed_in": "r²SCAN+rVV10", "starting_structure": "a calculated one from the Alexandria database"}, "values": {"plasma_frequency_eV": 2.46, "rms_fermi_velocity_1e5_m_per_s": 3.06, "resistivity_times_mean_free_path_1e-16_ohm_m2": 28.4, "lowest_plasma_frequency_eV": 1.97, "highest_plasma_frequency_eV": 2.67, "resistivity_times_mean_free_path_along_best_axis_1e-16_ohm_m2": 24.3, "resistivity_times_mean_free_path_along_worst_axis_1e-16_ohm_m2": 42.8}, "ground_state": {"method": "r²SCAN+rVV10", "program": "dft", "energy_above_hull_meV_per_atom": 34, "magnetic_order": "none"}, "notes_on_the_results": {"notes": ["The plasma frequency is 2.67 eV in the ab plane and 1.97 along c, with a root mean square of 2.46. On their own k-mesh, these sums have 0.63 states per eV and atom at the Fermi level.", "The resistivity times λ is 24.3 × 10⁻¹⁶ Ω m² in the ab plane and 42.8 along c, with a harmonic mean of 28.4."]}, "run_times": {"this_property": ["r²SCAN+rVV10 single point with band energies, 5 runs (16 atoms, 5×5×5 k-mesh): from 12 s (bands at 65 k-points) to 33 s (bands at 320 k-points) on 16 vCPUs (AMD EPYC), summing to 1.7 min.", "BoltzTraP2, band interpolation and Boltzmann transport, 3 runs (16 atoms): from 3 s (6 bands, 32 irreducible k-points) to 4 s (7 bands, 146 irreducible k-points) on 4 vCPUs (AMD EPYC), summing to 10 s.", "Together these used 28 vCPU-minutes."]}}